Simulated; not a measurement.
{"formula": "Ti2Te3", "space_group": "R-3", "property": "orbital make-up of the electronic states", "method": {"name": "r²SCAN+rVV10, with Löwdin's projections of the states", "program": "our DFT code", "known_error": "In our tests on 61 crystals, our DFT code and VASP agreed within 0.05 eV on a centre and 1 point on a share nine times in ten, but another choice of orbitals often changes a share by 10 to 60% of itself, and typically moves a centre by 0.1 eV, or by 0.3 for an early metal's d and 0.7 for a metal's p."}, "notes": ["Our DFT code projects the states on free atoms' orbitals, made orthogonal by Löwdin's method, and our own script averages over energy, so counts and shares are approximate.", "A shell's centre is the mean energy of the middle 80% of its filled states, over all its element's atoms, and its marks are the means around their 10% and 90% points. Its count includes its share of the bonds, so a formally empty shell has one too.", "Energies are from the Fermi level, and states are counted down to −17 eV. A shell may have gaps between its marks, so its centre is a mean and needn't be a level. Weight in a distant band can pull a mark far out, and the centre too.", "Densities of states are of both spins, and are converged to about 5%, except beside narrow peaks and in dips. Those at the Fermi level are averaged over about 0.1 eV, so beside a steep edge they take in its tail.", "The rest of the states lies in shells that aren't named, such as most elements' outer s, or in no orbital, as between the atoms. Most metals' empty p shells aren't projected on, so their neighbours' counts and shares take in part of that weight.", "These states are calculated without spin–orbit coupling, which would split Te 5p.", "The remaining notes are on the crystal's structure and ground state.", "r²SCAN+rVV10 can give a metal moments that are too large, or that the real one lacks, and can choose the wrong order."], "caution": "The crystal's structure or ground state is in some doubt; see the notes after the results.", "structure": {"cell": {"a": 6.793, "c": 18.864}, "sites": [["Ti", "3a", 0, 0, 0], ["Ti", "3b", 0, 0, 0.5], ["Ti", "6c", 0, 0, 0.1602], ["Te", "18f", 0.0033, 0.3446, 0.9202]], "relaxed_in": "r²SCAN+rVV10", "starting_structure": "a calculated one from the Materials Project"}, "values": {"filled_shells": {"Ti 3d": {"electrons_per_atom": 2.9, "centre_eV": -2.2, "lower_mark_eV": -5.7, "upper_mark_eV": -0.3}, "Te 5s": {"electrons_per_atom": 1.8, "centre_eV": -11.76, "lower_mark_eV": -12.6, "upper_mark_eV": -9.8}, "Te 5p": {"electrons_per_atom": 4.5, "centre_eV": -3.43, "lower_mark_eV": -5.3, "upper_mark_eV": -1.7}}, "states_at_the_fermi_level_per_eV_per_atom": 0.49, "mean_states_per_eV_per_atom_in_ranges_from_the_fermi_level": {"−1.5 to 0 eV": 0.39, "−0.3 to 0 eV": 0.55, "0 to 0.3 eV": 0.59, "0 to 1.5 eV": 1.18}, "shares_at_the_fermi_level_percent": {"Ti 3d": 84, "Te 5p": 10, "Te 5s": 1, "the rest": 5}, "states_at_the_fermi_level_per_eV_per_atom_of_its_element": {"Ti 3d": 1.04, "Te 5s": 0.004, "Te 5p": 0.086}}, "ground_state": {"method": "r²SCAN+rVV10", "program": "our DFT code", "energy_above_hull_meV_per_atom": 4, "magnetic_order": "ferromagnetic", "kind_of_order_is_decided_in_this_method": false}, "notes_on_the_results": {"notes": ["Within 1.5 eV of the Fermi level the density of states, per eV and atom and averaged over about 0.1 eV, is highest (1.70) at +0.60 eV. Within 1.5 eV of the Fermi level it is lowest (0.17) at −1.05 eV.", "The remaining notes are on the crystal's structure and ground state.", "The magnetic order is undecided, since the lowest states are too close to rank with confidence."]}, "run_times": {"this_property": ["Our DFT code, r²SCAN+rVV10 single point with density of states (10 atoms, 7×7×7 k-mesh, 12×12×12 k-mesh for the density of states, spin-polarised): 2.2 min on 16 vCPUs (AMD EPYC)."]}}